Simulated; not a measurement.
{"formula": "Y3S2", "space_group": "R-3c", "property": "electric field gradients and quadrupole couplings", "method": {"name": "r²SCAN", "program": "dft", "known_error": "In our tests on 74 crystals, none a known magnet or with a U, 83 quadrupole couplings lay typically 10% from the measured ones, but small ones can be far off, and in four salts with nearly degenerate d orbitals Fe's Mössbauer splittings were mostly 1.6 to 3 times too large."}, "notes": ["The gradients are for atoms at rest. Vzz is the tensor's principal value of largest size. A coupling is the size of eQVzz/h, for the isotope's tabulated quadrupole moment Q (Stone, IAEA, INDC(NDS)-0833, 2021).", "The gradients are those of the magnetic state, whose order, uneven filling of the orbitals or slight distortion can give a site a gradient or an asymmetry that the structure's symmetry forbids. Where it makes a site's atoms differ, the largest is given. An NQR line leaves out the hyperfine field of that order, which would split it."], "caution": "Some of these results are doubtful; see the notes after them.", "structure": {"cell": {"a": 6.672, "c": 19.169}, "sites": [["Y", "18e", 0.3305, 0, 0.25], ["S", "12c", 0, 0, 0.1634]], "relaxed_in": "r²SCAN", "starting_structure": "a calculated one from the Alexandria database"}, "values": {"sites": {"Y": {"Vzz_1e21_V_per_m2": 3.64, "asymmetry": 0.79}, "S": {"Vzz_1e21_V_per_m2": -1.4, "asymmetry": 0.0, "Vzz_axis": "along c", "isotope": "33S", "quadrupole_coupling_size_MHz": 2.35, "highest_NQR_line_MHz": 1.18}}}, "ground_state": {"method": "r²SCAN", "program": "dft", "energy_above_hull_meV_per_atom": 69, "magnetic_order": "antiferromagnetic"}, "notes_on_the_results": {"notes": ["By Löwdin's projections, S's p orbital along the axis of Vzz holds 1.57 electrons, and the two across it 1.55 each on average. These counts move charge from anions to cations, so they compare only between sites with like neighbours, and to about 0.03 electron. In our tests an imbalance of under 0.2 electron followed the gradient poorly.", "At Y, a coarser mesh of k-points may change the gradient by up to a quarter, or by 0.04 × 10²¹ V/m² where it is small.", "The remaining notes are on the crystal's structure and ground state.", "The crystal lies 69 meV per atom above another structure of this formula, one from Alexandria in space group R-3m.", "Only some starts reach its moments, and DFT often gives such a metal moments that the real one lacks, so this one's may not be real."]}, "run_times": {"this_property": ["r²SCAN single point with electric field gradients, 2 runs (10 atoms, spin-polarised): 70 s (800 k-points) and 2.0 min (12×12×12 k-mesh) on 16 vCPUs (Intel Xeon).", "r²SCAN single point (10 atoms, 432 k-points, spin-polarised): 64 s on 16 vCPUs (Intel Xeon).", "Together these used 68 vCPU-minutes."]}}